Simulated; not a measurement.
{"formula": "Ta2Te3S", "space_group": "P-6m2", "property": "relaxed structure and formation energy", "method": {"name": "r²SCAN+rVV10", "program": "dft", "known_error": "On layered crystals in our tests, it missed measured formation enthalpies by 0.08 eV per atom and volumes by 1.9% on average. Its competing phases and elements may have used any of our builds. Put on one zero, their energies agreed within 0.13 meV per atom in nine of ten, but about one magnetic run in fifty ended in another state."}, "notes": ["A learned potential took the relaxation's first steps, and DFT finished it. No distortion of lower symmetry was looked for, except any that an order of spins or orbitals brings, so the crystal may be unstable against one.", "The values with spin–orbit coupling rest on a further run, with no atom moved and the spins started along c. All the others leave it out.", "The hull is built from a list of measured and predicted phases of these elements, in the same method. Most of those were relaxed by a learned potential and then loosely by DFT, which in a few left the potential's cell as it was.", "In our tests the cohesive energies of 22 transition metals missed by 0.4 eV per atom on average, and a compound carries its elements' errors in proportion.", "The states at the Fermi level are averaged over about 0.1 eV.", "A label such as Ta1 counts that element's sites, in the structure's order.", "The formation energy is relative to bcc Ta, trigonal Te and orthorhombic S₈.", "Our list of phases has no other structure of this formula, so none was compared.", "The magnetic orders were compared without spin–orbit coupling, which is strong on Ta, and can change which is lowest.", "r²SCAN+rVV10 can give a metal moments that are too large, or that the real one lacks, and can choose the wrong order."], "caution": "Some of these results are doubtful; see the notes after them.", "values": {"formation_energy_eV_per_atom": -0.552, "energy_above_hull_meV_per_atom": 89, "cohesive_energy_eV_per_atom": 5.1, "band_gap_eV": 0.0, "states_at_fermi_level_per_eV_per_atom": 0.51, "unenhanced_sommerfeld_coefficient_mJ_per_K2_per_mol_of_atoms": 1.21, "density_g_per_cm3": 8.5, "volume_Å3_per_atom": 25.3, "magnetic_order": "ferromagnetic", "kind_of_order_is_decided_in_this_method": false, "net_moment_μB_per_formula_unit": 1.39, "formation_energy_with_spin_orbit_eV_per_atom": -0.551, "band_gap_with_spin_orbit_eV": 0.0, "states_at_fermi_level_with_spin_orbit_per_eV_per_atom": 0.79, "dimensions_of_bonding": 2, "is_polar": false, "nearest_neighbours_Å": {"Ta–S": 2.54, "Ta–Te": 2.78}, "neighbours": {"Ta1": "6 S at 2.54 Å and 6 Ta at 3.58 Å [TaS₆ trigonal prism]", "Ta2 and Ta3": "6 Te at 2.78 Å and 6 Ta at 3.58 Å [TaTe₆ trigonal prism]", "Te1, Te2 and Te3": "3 Ta at 2.78 Å", "S": "3 Ta at 2.54 Å"}, "lowest_mixture_of_other_formulas": [{"formula": "TaTe2", "space_group": "C2/m", "share_of_atoms": 0.65, "formation_energy_eV_per_atom": -0.428, "structure_is_from": "the Materials Project"}, {"formula": "Ta3S5", "space_group": "P1", "share_of_atoms": 0.267, "formation_energy_eV_per_atom": -1.266, "structure_is_by_analogy": true}, {"formula": "TaTe4", "space_group": "P4/ncc", "share_of_atoms": 0.083, "formation_energy_eV_per_atom": -0.297, "structure_is_from": "the Materials Project"}], "energy_above_that_mixture_meV_per_atom": 89}, "structure": {"cell": {"a": 3.578, "c": 27.38}, "sites": [["Ta", "1a", 0, 0, 0], ["Ta", "1b", 0, 0, 0.5], ["Ta", "2h", "1/3", "2/3", 0.2391], ["Te", "2g", 0, 0, 0.1712], ["Te", "2g", 0, 0, 0.307], ["Te", "2h", "1/3", "2/3", 0.4321], ["S", "2h", "1/3", "2/3", 0.0542]], "relaxed_in": "r²SCAN+rVV10", "before_relaxation": {"source": "a calculated one from the Alexandria database", "space_group": "P-6m2", "cell": {"a": 3.585, "c": 28.757}, "sites": [["Ta", "1a", 0, 0, 0], ["Ta", "1b", 0, 0, 0.5], ["Ta", "2h", "1/3", "2/3", 0.2419], ["Te", "2g", 0, 0, 0.1763], ["Te", "2g", 0, 0, 0.3073], ["Te", "2h", "1/3", "2/3", 0.4346], ["S", "2h", "1/3", "2/3", 0.0519]]}}, "notes_on_the_results": {"notes": ["Through its 6 S, Ta1 shares edges with 6 Ta. Through their 6 Te, Ta2 and Ta3 each share edges with 6 Ta.", "The strongest bonds, judged by their lengths, form layers, and the shortest contact between those is Te–S at 3.81 Å.", "The magnetic order is undecided, since the lowest states are too close to rank with confidence.", "Spin–orbit coupling's change in the states at the Fermi level is so large that it may come from a sharp peak in the density of states, and is then unreliable.", "Spin–orbit coupling takes its largest spin moment from 0.37 to 0.20 μB."]}, "run_times": {"relaxation_and_ground_state": ["The learned potential PET-MAD, first guess at the structure, which DFT may not use (12 atoms): 17 s on 4 vCPUs (AMD EPYC).", "r²SCAN+rVV10 single point, 2 runs (12 atoms): 27 s (49 k-points, spin-polarised) and 31 s (242 k-points, light settings) on 4 vCPUs (Intel Xeon).", "r²SCAN+rVV10 single point, 11 runs (spin-polarised, light settings): from 15 s (12 atoms, 242 k-points) to 3.1 min (24 atoms, 144 k-points) on 16 vCPUs (Intel Xeon), summing to 9.3 min.", "r²SCAN+rVV10 relaxation, 3 runs (12 atoms, spin-polarised): from 42 s (242 k-points, 7 steps) to 69 s (392 k-points, 6 steps) on 16 vCPUs (Intel Xeon), summing to 2.6 min.", "r²SCAN+rVV10 single point with band energies (12 atoms, 392 k-points, bands at 88 k-points, spin-polarised): 46 s on 16 vCPUs (Intel Xeon).", "r²SCAN+rVV10 single point with density of states (12 atoms, 128 k-points, 1,024-point k-mesh for the density of states, spin-polarised): 40 s on 16 vCPUs (Intel Xeon).", "r²SCAN+rVV10+SOC single point with density of states, 2 runs (12 atoms, 128 k-points, 1,024-point k-mesh for the density of states): 1.8 to 2.1 min each on 16 vCPUs (Intel Xeon).", "r²SCAN+rVV10+SOC single point with density of states (12 atoms, 128 k-points, 1,024-point k-mesh for the density of states): 14 min on 32 vCPUs (Intel Xeon).", "Together these used 12 vCPU-hours."]}}